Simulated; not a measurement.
{"formula": "CuSCN", "space_group": "P6_3mc", "property": "point defect", "of": {"defect": "As on S's site"}, "method": {"name": "HSE06 supercell at one k-point, with the atoms held where r²SCAN left them after a search in PBEsol, and corrected for its size", "program": "VASP 6.6.1, with our DFT code for the band gap and the permittivities, and pydefect 0.10.1 for the correction", "known_error": "Only two deep acceptors' levels were checked, which were 0.06 and 0.13 eV deeper than measured."}, "notes": ["Charges from +3 to −1 were calculated, in a supercell of 56 atoms whose images lie 10.0 Å apart. There, at one mean-value k-point, away from Γ, VASP relaxed 14 defect structures with PBEsol, and then, with r²SCAN, the best at each charge that the defect held. A relaxation stops, often at its first step in the second functional, once it is predicted to gain under 4 meV more in the first or 8 meV in the second, and that gain is counted. One that runs out of steps may have up to 50 meV left. The size correction (after Kumagai and Oba) uses a static permittivity of 4.8 to 6.4 by axis.", "Only the nearest neighbours are listed, so longer bonds may be left out.", "The remaining notes are on the crystal's structure and ground state.", "r²SCAN puts Cu's and Ag's filled d levels too high, so such a compound's gap is typically 0.6 to 1.1 eV too narrow, and can close."], "caution": "Some of these results are doubtful; see the notes after them.", "structure": {"cell": {"a": 3.789, "c": 10.915}, "sites": [["Cu", "2b", "1/3", "2/3", 0], ["C", "2b", "1/3", "2/3", 0.2793], ["N", "2b", "1/3", "2/3", 0.1726], ["S", "2b", "1/3", "2/3", 0.4315]], "relaxed_in": "r²SCAN", "starting_structure": "a calculated one from the Materials Project"}, "values": {"host_band_gap_eV": 3.2, "stable_charges": [0, -1], "transition_levels": [{"charges": "0/-1", "above_valence_band_eV": 1.21, "below_conduction_band_eV": 1.99}]}, "ground_state": {"method": "r²SCAN", "program": "our DFT code", "energy_above_hull_meV_per_atom": 286, "magnetic_order": "none"}, "notes_on_the_results": {"notes": ["VASP then ran HSE06 on three of the defect's structures and on the perfect cell, with the atoms held. Those are the states that were stable in r²SCAN or might become so, and the hybrid hasn't tested any other charge. The valence-band top is the perfect cell's highest level, moved by r²SCAN's step from its k-point to the true top, and the gap of 3.2 eV is HSE06's by our DFT code.", "As the Fermi level rises through the gap, the defect's charge goes from 0 to −1. (0/−1) lies 1.21 eV above the valence-band top and 1.99 eV below the conduction-band bottom. No positive state was found to be stable in the gap (though the crossing (+1/0) lies only 0.13 eV inside the valence band).", "Counting from the valence-band top, the study from r²SCAN's energies, in the same gap, has (+1/0) at 0.17 eV; (0/−1) at 1.28 eV. Not all of that study's levels are settled.", "At a charge of −1, it has 1 C at 1.86 Å and 3 Cu at 2.32 Å, where S had 1 C at 1.66 Å and 3 Cu at 2.31 Å. At a charge of 0, with one unpaired electron and 53% of the atoms' spin on one As and two Cu, it has 1 C at 1.86 Å and 3 Cu at 2.28 to 2.36 Å, where S had 1 C at 1.66 Å and 3 Cu at 2.31 Å.", "HSE06 often makes so wide a gap too narrow, by a few tenths of an eV or, in the widest, by over 2 eV, so levels may lie further from one edge or both than is given, and one just inside the true gap may be missed."]}, "run_times": {"this_property": ["Our DFT code, r²SCAN single point (8 atoms, 108 k-points): 6 s on 4 vCPUs (Intel Xeon 6975P-C).", "Our DFT code, HSE06 single point with band energies (8 atoms, 108 k-points, bands at 2 k-points): 28 s on 16 vCPUs (AMD EPYC).", "Our DFT code, r²SCAN single point with band energies (8 atoms, 192 k-points, bands at 4 k-points): 6 s on 4 vCPUs (Intel Xeon 6975P-C).", "Our DFT code, r²SCAN DFPT Γ-point phonons, permittivity and Born charges with their ground state (8 atoms, 147 k-points, further k-points of its own for the field's response): 1.9 min on 4 vCPUs (Intel Xeon Platinum 8259CL).", "pydefect, finite-size charge corrections, 23 runs: 2 to 5 s each on 4 vCPUs (AMD EPYC), summing to 81 s.", "Its runs, timed or not, include those on the perfect crystal, and the semilocal search for the defect's structures."]}}